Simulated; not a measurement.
{"formula": "ZrVGe", "space_group": "I4/mmm", "property": "surface energy and work function", "of": {"face": "(1 0 1)", "terminations": ["half a plane of Zr, with V at 0.64 Å beneath it as cut", "half a plane of Zr, with Ge at 0.71 Å beneath it as cut"]}, "method": {"name": "r²SCAN on a slab", "program": "dft", "known_error": "In our r²SCAN tests on four faces of Fe and Ni, work functions were 0.25 to 1.0 eV too low, and Fe's mean surface energy matched measurement; other magnets' are untested."}, "notes": ["Those differ slightly, which adds to the error of any difference between the runs, and can by itself fail a check.", "The slab was started in the crystal's magnetic order, and no other was tried at the face.", "The surface stress is rough: in our test on one face of a metal, it went from 0.8 to 1.9 N/m with the mesh and the thickness.", "The moments are sizes, for each element's outermost atoms, however deep those lie. Each is within a sphere whose radius is about 0.4 of its atom's shortest bond, so a change in that bond at the face changes the value by that alone.", "The cut leaves half of one plane on each side, and a face that ends in a whole plane can have very different values.", "The cut breaks 15.9 Zr–Ge (2.75 to 2.85 Å), 10.6 Zr–V (3.18 Å), 10.6 Zr–Zr (3.42 to 3.76 Å), 7.1 V–Ge (2.64 Å) and 7.1 V–V (2.66 Å) bonds per nm², for the two new faces together.", "The slab's two sides differ, so its energy and stress are their means, and any pair of numbers is in the order of the terminations.", "The slab is bare and stoichiometric. A learned potential (PET-OMat) chose its cut and starting positions, from which r²SCAN relaxed it, with its middle held. A reconstruction may have been missed, and no other thickness was tried."], "caution": "The crystal's structure or ground state is in some doubt; see the notes after the results.", "structure": {"cell": {"a": 3.759, "c": 14.547}, "sites": [["Zr", "4e", 0, 0, 0.1763], ["V", "4c", 0, 0.5, 0], ["Ge", "4e", 0, 0, 0.3721]], "relaxed_in": "r²SCAN", "starting_structure": "a calculated one from the Materials Project", "slab": {"atoms": 36, "thickness_A": 10.9, "surface_cell": {"a": 3.76, "b": 15.03, "gamma": 90.0}}}, "values": {"mean_surface_energy_J_per_m2": 2.51, "work_function_eV": [3.57, 3.86], "mean_tensile_surface_stress_averaged_over_directions_N_per_m": 1.5, "outer_atoms_move_out_from_slab_middle_A": [{"Zr": -0.14}, {"Zr": -0.27}], "moment_within_spheres_of_topmost_atoms_μB": [{"V": 2.2}, {"V": 1.52}], "their_moment_within_spheres_in_the_crystal_μB": [{"V": 1.26}, {"V": 1.26}]}, "ground_state": {"method": "r²SCAN", "program": "dft", "energy_above_hull_meV_per_atom": 0, "magnetic_order": "antiferromagnetic"}, "notes_on_the_results": {"notes": ["Another cut of this face gives 2.49 J/m², as the mean of its two sides.", "Another cut of this face gives 2.49 J/m².", "The remaining notes are on the crystal's structure and ground state.", "Only some starts reach its moments, and DFT often gives such a metal moments that the real one lacks, so this one's may not be real."]}, "run_times": {"this_property": ["The learned potential PET-OMat, first guess at the structure, which DFT may not use (12 atoms): 6 s on 4 vCPUs (AMD EPYC).", "The learned potential PET-OMat, screening and relaxations of candidate slabs, 3 runs (at most 96 atoms): from 38 s (1 face) to 2.6 min (12 faces) on 16 vCPUs, summing to 3.9 min.", "r²SCAN relaxation in a fixed cell, 6 runs (spin-polarised, cell with vacuum): from 46 s (12 atoms, 100 k-points, 5 steps) to 15 min (48 atoms, 20 k-points, 6 steps) on 16 vCPUs (AMD EPYC), summing to 41 min.", "r²SCAN single point, 9 runs (spin-polarised): from 28 s (12 atoms, 1,125 k-points) to 7.6 min (48 atoms, 45 k-points, cell with vacuum) on 16 vCPUs (AMD EPYC), summing to 30 min.", "r²SCAN relaxation in a fixed cell (36 atoms, 30 k-points, spin-polarised, cell with vacuum, 9 steps): 44 min on 16 vCPUs (AMD EPYC).", "Together these used 32 vCPU-hours.", "These runs were for 6 cuts of its faces together."]}}